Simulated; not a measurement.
{"title": "A matched pair for the selective deposition of Ru: RuO₄, with benzaldehyde as the inhibitor, on TiN(100) and on Si₃N₄", "precursor": "RuO₄ [ruthenium tetroxide]", "inhibitor": "benzaldehyde", "series": ["Selective deposition: RuO₄ [ruthenium tetroxide], after each inhibitor, on two surfaces. The first is bare TiN(100), and the second is amorphous Si₃N₄ with 4.3 NH₂ and 4.3 NH per nm²"], "method": "Plane-wave PAW DFT, on periodic slabs. Learned potentials quenched any glass and proposed the poses and paths, and r²SCAN+rVV10 refined the lowest, so it gives the structures, bond lengths and charges. The other functionals' energies are single points on those structures, with hybrids only where the slab has a gap. A lower pose or path may exist, and only a few sorts of first reaction were searched. On a layer those were up to three sorts at what is left of the surface, and one attack on the inhibitor.", "known_errors": "Such calculations failed our test of whether they predict a measured selectivity. A kinetic rule, which we fixed beforehand, turned their energies into a call of growth on one surface, on the other, or with no selectivity. It was right for 22 of 50 published cases (44%), where always saying “no selectivity” is right for 25. Of the 25 selective cases it got 6 and had 3 backwards, and it called 9 of the other 25 selective. Where all the functionals agreed it was right for 19 of 38. On 24 further cases it got 11, as does that same guess. This tests the slabs, the energies and that rule together, and says nothing of any one energy's accuracy. The simpler comparisons of rates that are given here weren't tested themselves, and neither they nor the methods' agreement should be read as a forecast of whether or where a film grows. Each surface is one small, ideal patch, which is taken to stay as it is. A rate is that of the most reactive site that was found, however scarce, so a face with few such sites can seem as reactive as one with many. Steps, grain boundaries, dirt, later reactions, the precursor's decomposition in the gas and the growth of nuclei are left out, so a ratio of first steps' rates isn't a film's selectivity. This method's transition states missed our check against measurements: r²SCAN+rVV10 put 18 of 19, mostly of small molecules on silicon and metals, lower against the gas than experiments do, and was off by 0.38 eV on average (76% of their mean size, or 3.7 decades in a rate at 250 °C), and rev-vdW-DF2 by 0.30 eV (59%). A second check judged r²SCAN+rVV10's mean errors by pass marks that we fixed beforehand. Its measurements are mostly of small molecules, and its desorptions mostly of weakly bound ones, near 200 K. The 55 free-energy barriers to desorption from metals were 22% off, mostly too high, which passes, but is no better than guessing one value for all (rev-vdW-DF2 was 30% off, mostly too low, and misses). Without Au and Ag r²SCAN+rVV10's error is 32%, which would miss. The 31 on bare oxides and graphite were 18% off, which passes (rev-vdW-DF2 was 29% off, and misses). The 20 prefactors of desorption were 1.5 decades off, mostly too high, which only just passes, but is no better than guessing one value for all. The 16 free-energy barriers to a first reaction on metals were 26% off, mostly too low, which misses (rev-vdW-DF2 was 26% off, mostly too low, and misses). The 14 free-energy barriers to a layer's decomposition on metals were 51% off, mostly too high, which misses, and is no better than guessing one value for all (rev-vdW-DF2 was 50% off, and misses). The worst was four times too high, in a perfect layer that left its fragments no free site, and 3 more layers gave no value. The 10 chances that a precursor reacts at a collision were 4.2 decades off, too high in 8, which misses, and is no better than guessing one value for all (rev-vdW-DF2 was 4.0 decades off, too high in 8, and misses). About half of those references are our estimates from the dose that saturates a face, whereas the calculation is for its best site. The 12 chances that H₂ or CH₄ reacts at a collision with a metal were 1.6 decades off, too high in 12, which passes (rev-vdW-DF2 was 1.0 decades off, too high in 10, and passes). The 43 full layers' densities were 27% off, which misses. On metals the outcome was right for 42 of 43 molecules that react on heating, and 18 of 27 that leave whole, which misses. Another 5 of its slowest cases hadn't ended. No rate was checked for a precursor of Mo, Ru or Hf, on a native oxide, or for any precursor on a layer. The Si₃N₄ slab isn't in its lowest form. The values here count from the slab as it was prepared, unless they say otherwise.", "definitions": "Energies are electronic ones, in eV, with no zero-point term. A binding energy, a top and a reaction energy count from the surface and the molecule apart, and are negative where they lie lower. A reaction's top is its highest saddle, or what stands in for one, and its products may lie higher still. Its barrier is that top above the whole molecule's bound state, as it's given. No barrier was searched between that state and the gas or a path's start, so the desorption barrier is taken as the binding's size. A reaction's values are those of the site where its path was followed, and its product may lie lower at another. A table of the fastest reaction's rates takes each method's own fastest at each temperature. But on a layer each reaction's way in from the gas was followed too, and gives the top where it's the harder step. A star marks what is bound to the surface, and ·H a molecule or ligand that has taken up a hydrogen.", "rates": {"about": "Rates are by transition-state theory, from each named method's energies on r²SCAN+rVV10's structures, with a value for each temperature. The spread is the range of the methods' logarithms. rev-vdW-DF2 and optB88-vdW are close kin, so their agreement shows little. Gases are ideal, with their translation, rigid rotation, symmetry number and spin. Calculated vibrations are r²SCAN+rVV10's harmonic ones, of the whole molecule and of the surface's light atoms that it engages. A small imaginary one counts as real, and any under 50 cm⁻¹ is raised to that. Vibrations from the clean face are r²SCAN+rVV10's harmonic ones for the same sort of state without the inhibitor, so they leave out any entropy that crowding takes. Estimated vibrations come from a rule of ours, which turns a gas's rigid motions into soft vibrations and is fitted to calculated ones, so their prefactors are only typical ones. On 919 calculated states, most of them outside that fit, it misses the free energy's thermal part by 12% on average (about 13-fold in a rate at 280 °C), and by far more with bulky ligands, so it's shifted to match a like calculated state where there is one. Every site is taken to cover 0.2 nm², to match the calculated one, to ignore its neighbours and to trap each molecule that strikes it while it's empty. Desorption follows from that by detailed balance. “At once” marks a constant over kT/h, about 10¹³ s⁻¹, where this theory fails and no spread is given. A reaction's rate is how fast an unreacted site is converted for good, if that were its only reaction. A product can fall back until its by-product leaves, or until a further step uses it up, which is assumed to take a second. Only the time that a site spends unreacted is counted, so a rate can exceed that step's. A reaction with no barrier, whose product lies below the bound molecule, is taken straight from the gas, with no wait as that molecule, so its rate is an upper limit. An H atom that splits off an arriving molecule on a metal is assumed not to return. The rate includes the wait for a molecule, so it can't exceed the collisions, and methods that all reach that limit may still differ on the barrier. Tunnelling, other conformers and a weakly bound molecule's free gliding are left out, so the spread isn't the whole error. These are single steps on an ideal face, and not rates of growth.", "celsius": [150, 250, 350], "pressures_Pa": {"precursor": 10, "inhibitor": 100}}, "surfaces": {"TiN(100)": {"is": "bare TiN(100)", "work_function_eV": {"r²SCAN+rVV10": 2.79}}, "Si₃N₄": {"is": "amorphous Si₃N₄ with 4.3 NH₂ and 4.3 NH per nm²", "note": "This is one patch of 1.2 nm² of one glass, whose sites differ from each other and from other patches'. Its top has tetrahedra that share an edge, which may be unusually reactive.", "slab's_band_edges_from_the_vacuum_eV": {"r²SCAN+rVV10": {"highest_filled": -4.53, "lowest_empty": -0.76}, "HSE06-D3(BJ)": {"highest_filled": -5.15, "lowest_empty": -0.75}}}}, "precursor_on_the_clean_surfaces": {"TiN(100)": {"doubts": ["Some of these results are doubtful; see the notes after them."], "whole_molecule": {"held_by": "4 bonds between its O and the face's Ti and 1 bond between its Ru and the face's N", "shortest_distances_Å": {"its O to the face's Ti": 1.73, "its Ru to the face's N": 1.98}, "its_most_stretched_bond": "Ru–O, by 22%", "bader_charge_of_the_bound_molecule_e": -2.63, "binding_energy_eV": {"r²SCAN+rVV10": -8.75, "rev-vdW-DF2": -7.29, "optB88-vdW": -7.72, "spread": "1.46 eV (17%)"}, "vibrations": "calculated", "desorption": {"log10_rate_constant_per_second": {"r²SCAN+rVV10": [-85.8, -66.1, -52.7], "rev-vdW-DF2": [-68.4, -51.9, -40.8], "optB88-vdW": [-73.5, -56.1, -44.3], "spread": [17.4, 14.2, 11.9]}}}, "fastest_reaction_by_r²SCAN+rVV10_at_250_C": {"equation": "RuO₄ → RuO₂* + O* + O*, in which further bonds part too", "doubts": ["Some of these results are doubtful; see the notes after them."], "sort": "scission of its Ru–O bond", "lengths_at_its_top_Å": {"Ru–O, parting": 2.93}, "bader_charge_of_the_gas's_atoms_at_its_end_e": -3.13, "reaction_energy_eV": {"r²SCAN+rVV10": -7.85, "rev-vdW-DF2": -6.43, "optB88-vdW": -6.95, "spread": "1.42 eV (18%)"}, "vibrations": "calculated", "notes_on_the_results": {"doubts": ["By r²SCAN+rVV10 at 250 °C its product mostly falls back, so its rate rests on the assumed further step, and would be higher if that is quicker.", "One of its bonds parts where no saddle was located, so its saddle is that of another stage.", "Bonds other than its own changed too, and the energies include that."]}}, "notes_on_the_results": {"doubts": ["The bound molecule has a bond far longer than in the gas (Ru–O, by 22%), so it's only loosely called whole."]}}, "Si₃N₄": {"doubts": ["Some of these results are doubtful; see the notes after them."], "whole_molecule": {"held_by": "2 bonds between its O and the face's Si and 2 bonds between its Ru and the face's N", "shortest_distances_Å": {"its O to the face's Si": 1.71, "its Ru to the face's N": 2.25}, "its_most_stretched_bond": "Ru–O, by 12%", "bader_charge_of_the_bound_molecule_e": -1.37, "binding_energy_eV": {"r²SCAN+rVV10": -1.02, "rev-vdW-DF2": -0.7, "optB88-vdW": -0.89, "HSE06-D3(BJ)": -0.78, "spread": "0.32 eV (31%)"}, "vibrations": "calculated", "desorption": {"log10_rate_constant_per_second": {"r²SCAN+rVV10": [6.9, 9.0, 10.4], "rev-vdW-DF2": [10.8, 12.2, 13.1], "optB88-vdW": [8.5, 10.3, 11.5], "HSE06-D3(BJ)": [9.8, 11.4, 12.4], "spread": [3.9, 3.2, 2.7]}}}, "fastest_reaction_by_r²SCAN+rVV10_at_250_C": {"equation": "RuO₄ → RuO₄*, with new covalent bonds", "doubts": ["Some of these results are doubtful; see the notes after them."], "sort": "a reaction in which the face's Si–N bond parts", "lengths_at_its_top_Å": {"Si–N, parting": 2.58, "O–N, forming": 2.94, "O–Si, forming": 3.66}, "bader_charge_of_the_gas's_atoms_at_its_end_e": -1.26, "reaction_energy_eV": {"r²SCAN+rVV10": -1.44, "rev-vdW-DF2": -0.91, "optB88-vdW": -1.12, "HSE06-D3(BJ)": -1.99, "spread": "1.08 eV (75%)"}, "vibrations": "calculated and estimated", "notes_on_the_results": {"doubts": ["Its top has no imaginary vibration among the atoms that were moved, so it's very flat, or needs more of the face to move.", "Its reaction energy is that of a lower form of the product, to which no way was calculated."]}}, "other_reactions": [{"equation": "N–H* + RuO₄ → N–RuO₃(OH)*", "doubts": ["Some of these results are doubtful; see the notes after them."], "r²SCAN+rVV10": {"reaction_energy_eV": -0.33}, "notes_on_the_results": {"doubts": ["At 250 °C its product mostly falls back.", "The total spin changes on its way, and that crossing wasn't calculated.", "A path with a saddle 0.94 eV lower was passed over, for its poorer product or its other stages."]}}], "notes_on_the_results": {"doubts": ["In r²SCAN+rVV10 both the bound molecule and the face have gained spin, so an electron has probably moved between them, and the binding includes that.", "D3's coefficients for Ru switch near these structures, by a step of about 0.11 eV for each such atom, so HSE06-D3(BJ)'s values are less sure.", "The program warned of the electronic state or energy of the bound molecule (changed order)."]}}}, "inhibitor_on_the_clean_surfaces": {"TiN(100)": {"whole_molecule": {"held_by": "1 bond between its O and the face's Ti and 4 bonds between its C and the face's Ti", "shortest_distances_Å": {"its O to the face's Ti": 1.95, "its C to the face's Ti": 2.53}, "its_most_stretched_bond": "O–C, by 11%", "bader_charge_of_the_bound_molecule_e": -1.15, "binding_energy_eV": {"r²SCAN+rVV10": -2.34, "rev-vdW-DF2": -1.88, "optB88-vdW": -2.06, "spread": "0.46 eV (20%)"}, "vibrations": "calculated", "desorption": {"log10_prefactor_per_second_at_250_C": 19.1, "log10_rate_constant_per_second": {"r²SCAN+rVV10": [-8.3, -3.0, 0.5], "rev-vdW-DF2": [-2.8, 1.4, 4.2], "optB88-vdW": [-4.9, -0.3, 2.8], "spread": [5.5, 4.4, 3.7]}}}, "fastest_reaction_by_r²SCAN+rVV10_at_250_C": {"equation": "benzaldehyde → C₇H₅O* + H*, by C–H scission, on the face's metal atoms", "doubts": ["Some of these results are doubtful; see the notes after them."], "sort": "scission of one of its C–H bonds on the face's metal atoms", "lengths_at_its_top_Å": {"C–H, parting": 2.08}, "bader_charge_of_the_gas's_atoms_at_its_end_e": -1.34, "reaction_energy_eV": {"r²SCAN+rVV10": -0.74, "rev-vdW-DF2": -0.29, "optB88-vdW": -0.54, "spread": "0.45 eV (61%)"}, "vibrations": "calculated", "log10_prefactor_per_second_at_250_C": 13.6, "notes_on_the_results": {"doubts": ["By r²SCAN+rVV10 at 250 °C its H could return within a second, so its rate holds only if that H is carried off.", "Its reaction energy is that of a lower form of the product, to which no way was calculated."]}}, "other_reactions": [{"equation": "benzaldehyde → C₇H₆O*, with new covalent bonds", "r²SCAN+rVV10": {"reaction_energy_eV": -1.45}, "notes_on_the_results": {"doubts": ["At 250 °C its product mostly falls back."]}}, {"equation": "benzaldehyde → C₇H₅O* + H*, by C–H scission, with the H going to the face's N", "notes_on_the_results": {"doubts": ["At 250 °C its product mostly falls back."]}}]}, "Si₃N₄": {"whole_molecule": {"held_by": "1 hydrogen bond between its O and the face's H", "shortest_distances_Å": {"its O to the face's H": 2.09}, "bader_charge_of_the_bound_molecule_e": -0.05, "binding_energy_eV": {"r²SCAN+rVV10": -0.83, "rev-vdW-DF2": -0.73, "optB88-vdW": -0.89, "HSE06-D3(BJ)": -0.89, "ωB97M-V": -0.85, "spread": "0.16 eV (19%)"}, "vibrations": "calculated", "desorption": {"log10_prefactor_per_second_at_250_C": 17.2, "log10_rate_constant_per_second": {"r²SCAN+rVV10": [8.7, 10.3, 11.4], "rev-vdW-DF2": [9.9, 11.3, 12.3], "optB88-vdW": [8.0, 9.8, 11.0], "HSE06-D3(BJ)": [8.0, 9.8, 11.0], "ωB97M-V": [8.5, 10.2, 11.3], "spread": [1.9, 1.5, 1.3]}}}, "fastest_reaction_by_r²SCAN+rVV10_at_250_C": {"equation": "benzaldehyde → C₇H₆O*, with new covalent bonds", "doubts": ["Some of these results are doubtful; see the notes after them."], "sort": "a reaction in which the face's Si–N bond parts", "lengths_at_its_top_Å": {"Si–N, parting": 1.84, "O–Si, forming": 2.38, "C–N, forming": 1.65}, "bader_charge_of_the_gas's_atoms_at_its_end_e": -0.48, "reaction_energy_eV": {"r²SCAN+rVV10": -1.45, "rev-vdW-DF2": -1.25, "optB88-vdW": -1.35, "HSE06-D3(BJ)": -1.54, "ωB97M-V": -1.54, "spread": "0.29 eV (20%)"}, "vibrations": "calculated", "log10_prefactor_per_second_at_250_C": 11.1, "notes_on_the_results": {"doubts": ["Its reaction energy is that of a lower form of the product, to which no way was calculated."]}}, "other_reactions": [{"equation": "N–H* + benzaldehyde → N–(benzaldehyde·H)*", "r²SCAN+rVV10": {"reaction_energy_eV": -1.02}, "notes_on_the_results": {"doubts": ["At 250 °C its product mostly falls back."]}}, {"equation": "NH₂* + benzaldehyde → N=C₇H₆* + H₂O", "doubts": ["Some of these results are doubtful; see the notes after them."], "r²SCAN+rVV10": {"reaction_energy_with_the_by_product_in_the_gas_eV": -0.1}, "notes_on_the_results": {"doubts": ["Its saddle is very loose, or another motion's."]}}]}}, "inhibitor_layers": {"TiN(100)": {"form": "a layer of whole benzaldehyde molecules (benzaldehyde → benzaldehyde*)", "doubts": ["Some of these results are doubtful; see the notes after them."], "molecules_in_the_cell": 4, "molecules_per_nm2": 2.2, "height_Å": 3.6, "bonds_to_the_face": {"O–Ti": {"for_each_molecule": 1.0, "mean_Å": 1.96}, "C–Ti": {"for_each_molecule": 1.5, "mean_Å": 2.56}}, "share_of_the_face_hidden_from_above": 0.89, "widest_opening_from_above_Å": 1.1, "widest_opening_with_one_missing_Å": 6.0, "notes_on_the_results": {"doubts": ["In the full layer 2 of the 4 molecules carry an unpaired electron."]}}, "Si₃N₄": {"form": "a layer of C₇H₇O from benzaldehyde, held by C–N bonds, in place of some of the face's H (benzaldehyde + H* → C₇H₇O*)", "molecules_in_the_cell": 5, "molecules_per_nm2": 4.3, "height_Å": 5.8, "bonds_to_the_face": {"C–N": {"for_each_molecule": 1.0, "mean_Å": 1.44}}, "hydrogen_bonds": {"the face's N–H to its O": {"for_each_molecule": 0.4, "mean_Å": 2.0}, "its O–H to the face's N": {"for_each_molecule": 0.4, "mean_Å": 1.89}}, "share_of_the_face_hidden_from_above": 0.97, "widest_opening_from_above_Å": 1.0, "widest_opening_with_one_missing_Å": 2.8, "face's_protons_left_in_the_cell": {"N–H": 10}, "notes_on_the_results": {"doubts": ["By r²SCAN+rVV10 this form wouldn't be taken up in 100 s at 100 Pa and then stay for a second, between 100 and 300 °C, so the layer may not form."]}}}, "precursor_on_a_full_layer": {"TiN(100)": {"note": "These take the layer as given, though r²SCAN+rVV10 doesn't show it to stay at 350 °C.", "cell": "1.78 nm², with 216 atoms in the slab and its layer, 2×2 k-points and a cutoff of 540 eV", "not_searched": ["No further reaction was searched, since in the learned potential the precursor reacts freely with the face itself.", "The products of scission of its Ru–O bond didn't keep their bonds as DFT relaxed them."], "whole_molecule": {"held_by": "bonding of its O to the face's Ti and bonding of its Ru to the face's Ti", "shortest_distances_Å": {"its O to the face's Ti": 1.76}, "height_of_its_Ru_above_the_undisturbed_layer's_highest_heavy_atom_Å": -1.3, "bader_charge_of_the_bound_molecule_e": -2.0, "binding_energy_eV": {"r²SCAN+rVV10": -6.34, "rev-vdW-DF2": -5.41, "optB88-vdW": -5.79, "spread": "0.93 eV (15%)"}, "vibrations": "estimated", "desorption": {"log10_prefactor_per_second_at_250_C": 17.8, "log10_rate_constant_per_second": {"r²SCAN+rVV10": [-57.5, -43.1, -33.3], "rev-vdW-DF2": [-46.4, -34.1, -25.8], "optB88-vdW": [-50.9, -37.8, -28.9], "spread": [11.1, 9.0, 7.5]}}}, "fastest_reaction_by_r²SCAN+rVV10_at_250_C": {"equation": "RuO₄ → its products* (C–O formed and Ru–O parted)", "doubts": ["Some of these results are doubtful; see the notes after them."], "sort": "the reaction of a pose as DFT relaxed it", "reaction_energy_eV": {"r²SCAN+rVV10": -8.78, "rev-vdW-DF2": -7.58, "optB88-vdW": -7.91, "spread": "1.20 eV (14%)"}, "vibrations": "estimated", "notes_on_the_results": {"doubts": ["No barrier was found on the path to its product, so its rate is an upper limit.", "That nothing hinders its way from the gas is the learned potential's finding alone."]}}}, "Si₃N₄": "It wasn't calculated, since this layer isn't shown to stay at any of these temperatures, by any of the methods."}, "precursor_on_a_layer_with_one_molecule_missing": {"TiN(100)": {"note": "These take the layer as given, though r²SCAN+rVV10 doesn't show it to stay at 350 °C.", "cell": "1.78 nm², with 202 atoms in the slab and its layer, 2×2 k-points and a cutoff of 540 eV", "not_searched": ["No further reaction was searched, since in the learned potential the precursor reacts freely with the face itself."], "whole_molecule": "No adsorbed state in which it stays whole is given.", "other_reactions": [{"equation": "RuO₄ → its products* (Ru–O parted)", "doubts": ["Some of these results are doubtful; see the notes after them."], "r²SCAN+rVV10": {"reaction_energy_eV": -8.66}, "notes_on_the_results": {"doubts": ["No barrier was found.", "That nothing hinders its way from the gas is the learned potential's finding alone."]}}], "notes_on_the_results": {"doubts": ["No sound bound state of the whole precursor was found, but a pose reacted as DFT relaxed it."]}}, "Si₃N₄": "It wasn't calculated, since this layer isn't shown to stay at any of these temperatures, by any of the methods."}, "comparison": {"about": "These are calculated steps on ideal slabs, and no forecast of whether or where a film grows, even where the methods agree. A rule that we built on such steps called 22 of 50 published cases of selective deposition rightly (44%), where always saying “no selectivity” gets 25. What follows comes from the same states as the rates above. The precursor's uptake is how often an empty site gains it for at least a second. Where the bound molecule stays that long, every collision is assumed to count, less any that a calculated saddle before that state turns back. Otherwise it's the collisions times the chance of its likeliest reaction that leaves its central atom there. It has a range where a product can fall back or carry that atom off, or where the whole molecule, if it ignored its neighbours, would fill most sites but leaves within a second, as the further step that uses that state up takes a second or no time. Where r²SCAN+rVV10 has a by-product leave within that second, its calculated exit is the further step, and gives no range. By our own criterion the inhibitor stays where a lone molecule takes the layer's form within 100 s at 100 Pa, and then can't return to the gas within a second. A form that loses an H to a metal, or an acidic one to a bare metallic nitride's N or a metal's adsorbed O (whose hop to the metal is assumed), stays instead unless it's over 0.2 eV uphill in free energy, with that H adsorbed or gone as H₂ at 0.1 Pa, and always where we lack the H's energy. The layer is then taken to be complete, unless heat removes one of its molecules, or takes one over the top of a scission on a metal (other than a β hydrogen's), within a second, which may only thin it, and the precursor then has no rate. Nor has it where a form that wouldn't last crosses such a top, or loses one of two fragments other than H, sooner than it returns to the gas. Otherwise, where no form stays the surface is taken to be clean, though a few molecules may still break there, and where only another form does, whose layer wasn't calculated, the precursor has no rate. A layer is full by our own cut-off on what a further molecule gains, and a missing molecule's site is as it was before the inhibitor came. Further bonds, cross-links and reactions of a molecule's leftover ligands are left out, and only a few sorts of loss were searched. A form that has given off a by-product is assumed not to return, though on a hydroxylated oxide it might, by taking a neighbouring OH's proton.", "the_inhibitor's_fate": {"TiN(100)": {"r²SCAN+rVV10": ["stays", "stays", "doesn't stay"], "rev-vdW-DF2": ["stays", "doesn't stay", "doesn't stay"], "optB88-vdW": ["stays", "is thinned by heat", "doesn't stay"]}, "Si₃N₄": {"r²SCAN+rVV10": ["reacts too slowly to stay", "doesn't stay", "doesn't stay"], "rev-vdW-DF2": ["reacts too slowly to stay", "doesn't stay", "doesn't stay"], "optB88-vdW": ["reacts too slowly to stay", "doesn't stay", "doesn't stay"], "ωB97M-V": ["reacts too slowly to stay", "reacts too slowly to stay", "doesn't stay"]}}, "log10_of_the_precursor's_uptake_on_TiN(100)_over_that_on_Si₃N₄": {"without the inhibitor": {"r²SCAN+rVV10": ["7.5 to 10.4", "6.9 to 9.2", "6.4 to 8.4"], "rev-vdW-DF2": [9.5, 9.0, "7.8 to 10.1"], "optB88-vdW": [7.9, 7.3, "6.7 to 8.4"], "spread": [2.5, 2.1, 1.7]}}, "at_250_C": {"the inhibitor": "By r²SCAN+rVV10, on TiN(100) the inhibitor stays, and on Si₃N₄ it doesn't stay. On TiN(100) the full layer's last molecule desorbs in about 10^0 s. On TiN(100) no rate is given for the layer's loss by H₂. By rev-vdW-DF2, on TiN(100) it doesn't stay. By optB88-vdW, on TiN(100) it is thinned by heat.", "without the inhibitor": "By r²SCAN+rVV10, on TiN(100) the precursor binds by 8.8 eV and stays, and is assumed to be taken up at every collision, which is an upper limit, as any barrier on its way in is left out. On TiN(100) its bound state already has a bond far longer than in the gas, and so is partly reacted. On Si₃N₄ the precursor is taken up by reacting (RuO₄ → RuO₄*, with new covalent bonds), at about 10^-5 s⁻¹, or at about 10^-3 s⁻¹ if the product of another path (N–H* + RuO₄ → N–RuO₃(OH)*), which can fall back, is used up at once. Its calculated uptake is at least tenfold faster on TiN(100) by all 3 methods."}}, "run_times": {"about": "Measured hours of all the calculations that this pair draws on, most of which other records share. A card is a GPU.", "programs": ["dft", "dft", "PET-MAD-S 1.6.0", "simple-dftd3 1.7"], "r²SCAN+rVV10": {"core_hours": 2181.43}, "rev-vdW-DF2": {"core_hours": 129.23}, "optB88-vdW": {"core_hours": 141.83}, "HSE06-D3(BJ)": {"core_hours": 6.22, "card_hours": 0.14}, "ωB97M-V": {"core_hours": 15.18, "card_hours": 0.13}, "searches, and other runs": {"core_hours": 453.76, "card_hours": 0.27}}}